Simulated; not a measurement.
{"formula": "NaSc(SeO3)2", "space_group": "Pnma", "property": "the band gap in LAK, TASK, mTASK or HLE17, semilocal stand-ins for a hybrid", "method": {"name": "a meta-GGA made for gaps, starting from the crystal as relaxed in r²SCAN", "program": "VASP 6.6.1", "settings": {"functional": "TASK"}, "run_in": "TASK", "in_general": "Each meta-GGA is self-consistent on the ground state's structure and magnetic order, without spin–orbit coupling. Against measured gaps, our mean signed errors for s–p semiconductors and for insulators over 4.5 eV were: TASK +0.1 and −0.5 eV, mTASK +0.4 and +0.5, LAK −0.2 and −2.4, HLE17 −0.3 and −1.7, and r²SCAN −0.6 and −2.5. All were low for oxides with empty d shells, and TASK averaged −0.7 in oxides and fluorides. VASP gives the levels, and our own scripts find the band edges. Any check in GPAW calls Libxc through a wrapper of our own for LAK and HLE17, and makes some of its PAW files afresh."}, "structure": {"cell": {"a": 12.793, "b": 5.497, "c": 8.149}, "sites": [["Na", "4c", 0.1073, 0.25, 0.0129], ["Sc", "4c", 0.4008, 0.25, 0.2008], ["Se", "4c", 0.2081, 0.25, 0.4952], ["Se", "4c", 0.4293, 0.25, 0.7826], ["O", "4c", 0.336, 0.25, 0.4383], ["O", "4c", 0.476, 0.25, 0.9766], ["O", "8d", 0.0037, 0.5131, 0.1974], ["O", "8d", 0.2102, 0.0079, 0.625]], "relaxed_in": "r²SCAN", "starting_structure": "a measured one from the Crystallography Open Database"}, "values": {"band_gap_in_TASK_in_eV": 4.94, "excess_of_the_least_direct_gap_over_the_band_gap_in_TASK_in_eV": 0.02}, "notes_on_the_results": {"notes": ["Band gap in TASK, by VASP, on the structure that r²SCAN gave: 4.94 eV, indirect, from Γ to a point near k = (0, 0, 0.38). At their nearest, the two edges' k-points lie 0.30 Å⁻¹ apart. The least direct gap is 4.96 eV, at Γ. Here k is in the reciprocal axes of the conventional cell.", "Band gap in r²SCAN itself, by our DFT code in the ground state: 4.32 eV, indirect, from Γ to the zone-boundary point k = (0, 0, 0.5)."]}, "run_times": {"this_calculation": ["VASP, TASK ground state and band-edge search (40 atoms, 24 k-points): 38 min on 16 vCPUs (Intel Xeon)."]}}